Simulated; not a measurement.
{"material": "amorphous As₁₆Sb₁₀Te₄₈.₈Se₂₅.₂", "family": "chalcogenide glasses", "design": {"Ge": 0, "As": 16, "Sb": 10, "Si": 0, "Ga": 0, "chalcogens": {"Te": 66, "Se": 34}}, "nominal_atomic_percent": {"As": 16, "Sb": 10, "Te": 48.84, "Se": 25.16}, "method": "One small cell of this glass, which a learned potential quenched from the melt. r²SCAN-D3 in the DFT code relaxed the atoms without spin, in a cell whose volume the potential had set, and HSE06 was run on the result. A gap lies between a cell's highest filled and lowest empty levels at Γ. The gap without tail states leaves about four orbitals per hundred atoms out of each band. The formation energy is from the elements' crystals, with no correction. The quench is many orders of magnitude faster than any real melt's, and the glass has no hydrogen or pores, so a deposited film may be denser or lighter. This composition may crystallise or unmix when it is really melted. In tests r²SCAN-D3 lowered the potential's resting cells by 20 to 75 meV/atom, so the potential's structures are approximate. No glass with Sb and without Ge was compared with measurements. In such selenides this potential has given Sb four Se at 2.72 Å, where measured Ge–Ga–Sb–Se glasses have three at 2.58 Å, so this network may be its artefact.", "check_against_measurements": "None of these values has been checked against measurements.", "atoms_in_the_cell": {"As": 12, "Sb": 8, "Se": 20, "Te": 39}, "shows_crystalline_order": false, "formation_energy_ev_per_atom": 0.042, "r2scan_gap_ev": 0.319, "r2scan_gap_without_tail_states_ev": 0.915, "hse06_gap_ev": 0.517, "hse06_gap_without_tail_states_ev": 1.247, "relaxation": {"converged": true, "steps": 20, "energy_change_ev": -2.984, "largest_force_left_ev_per_angstrom": 0.046}, "structure_from_the_learned_potential": {"cubic_cell_side_angstrom": 13.791, "positions_angstrom": {"As": [[0.857, 12.477, 3.794], [5.163, 9.02, 11.391], [6.943, 12.247, 11.394], [0.336, 0.385, 11.68], [1.681, 2.137, 12.868], [3.358, 10.335, 2.476], [2.188, 8.684, 3.951], [6.529, 11.478, 4.268], [3.75, 4.542, 10.965], [9.721, 13.319, 0.668], [11.792, 5.936, 11.336], [11.45, 6.048, 8.824]], "Sb": [[8.121, 3.866, 5.224], [5.201, 6.667, 4.53], [3.853, 3.188, 3.646], [11.733, 3.956, 4.376], [5.027, 6.959, 8.302], [8.235, 5.875, 11.538], [13.097, 9.397, 7.37], [13.52, 10.908, 13.662]], "Se": [[7.008, 6.785, 6.35], [5.644, 9.669, 2.942], [9.905, 11.021, 13.71], [9.716, 2.377, 3.831], [3.352, 7.819, 10.328], [1.991, 1.747, 4.836], [9.447, 3.887, 12.945], [10.166, 7.566, 12.01], [12.351, 7.721, 4.816], [12.063, 2.553, 6.745], [12.858, 13.683, 13.645], [5.628, 4.588, 9.488], [3.205, 12.054, 4.17], [13.557, 8.136, 0.115], [5.019, 11.228, 10.338], [10.003, 5.653, 5.491], [8.7, 10.447, 3.906], [0.234, 10.709, 9.556], [12.461, 1.849, 10.667], [3.909, 4.753, 5.727]], "Te": [[13.722, 9.937, 3.44], [7.324, 13.507, 1.779], [0.238, 7.339, 11.552], [6.326, 1.81, 0.231], [6.154, 10.842, 6.862], [7.672, 7.362, 1.009], [8.14, 1.949, 11.933], [10.615, 8.499, 8.361], [2.104, 12.785, 8.052], [8.242, 0.663, 7.125], [0.344, 6.04, 5.492], [3.661, 1.887, 11.164], [5.788, 1.364, 4.634], [6.111, 0.924, 8.876], [3.861, 9.4, 6.762], [0.78, 7.066, 8.117], [0.068, 2.355, 2.824], [4.083, 12.484, 0.029], [3.791, 7.403, 0.325], [11.464, 5.416, 1.704], [7.453, 10.333, 13.249], [11.474, 13.027, 2.675], [2.164, 11.248, 12.226], [9.163, 4.768, 9.042], [12.069, 10.781, 11.194], [2.166, 6.509, 2.391], [9.994, 7.832, 2.345], [12.171, 2.761, 0.597], [4.039, 0.972, 6.936], [10.281, 12.112, 4.998], [13.757, 12.798, 6.304], [0.649, 2.963, 7.425], [4.889, 4.936, 13.374], [0.179, 3.816, 10.08], [10.066, 13.786, 9.112], [7.111, 8.348, 9.703], [8.807, 11.402, 9.675], [2.529, 0.718, 1.174], [6.851, 4.979, 2.83]]}}, "structure_relaxed_by_dft": {"cubic_cell_side_angstrom": 13.791, "positions_angstrom": {"As": [[0.846, 12.355, 3.73], [5.419, 9.31, 11.265], [7.09, 12.376, 10.999], [0.202, 0.575, 11.702], [1.679, 2.241, 12.864], [3.298, 10.042, 2.529], [2.021, 8.406, 3.923], [6.657, 11.106, 4.235], [3.72, 4.645, 10.962], [9.618, 0.122, 0.925], [11.72, 6.054, 11.362], [11.444, 6.022, 8.872]], "Sb": [[7.969, 4.025, 5.349], [4.919, 6.594, 4.586], [3.828, 2.836, 3.737], [11.561, 3.86, 4.612], [5.091, 7.119, 8.315], [8.19, 5.981, 11.648], [13.202, 9.07, 6.975], [13.636, 10.917, 13.581]], "Se": [[6.895, 6.805, 6.292], [5.614, 9.396, 2.886], [9.755, 12.075, 13.071], [9.53, 2.379, 3.955], [3.661, 7.863, 10.625], [2.043, 1.355, 4.913], [9.265, 4.202, 13.356], [10.087, 7.726, 11.93], [12.457, 7.433, 4.976], [12.045, 2.311, 6.821], [12.531, 0.25, 13.572], [5.388, 4.556, 9.237], [3.138, 11.821, 4.147], [13.737, 8.287, 0.01], [5.012, 11.473, 10.189], [9.942, 5.635, 5.693], [8.695, 9.859, 4.579], [0.621, 10.325, 9.504], [12.483, 2.226, 10.736], [3.988, 4.454, 5.799]], "Te": [[13.729, 9.876, 3.13], [7.2, 13.719, 1.9], [0.188, 7.396, 11.448], [6.247, 1.38, 13.373], [5.888, 10.943, 6.809], [7.906, 7.114, 1.296], [8.569, 2.113, 12.13], [10.834, 8.563, 8.364], [1.66, 12.366, 8.167], [8.34, 1.18, 7.242], [0.354, 5.575, 5.506], [3.604, 1.979, 11.115], [5.747, 0.968, 4.864], [6.216, 1.138, 8.999], [3.724, 9.355, 6.865], [1.089, 6.915, 7.881], [0.054, 2.572, 2.805], [4.005, 12.466, 0.293], [3.828, 7.309, 0.212], [12.115, 5.521, 2.123], [7.583, 10.747, 13.105], [11.133, 12.662, 2.79], [2.327, 11.322, 12.26], [9.152, 4.839, 9.218], [12.422, 11.067, 10.965], [2.22, 6.345, 2.274], [10.31, 7.658, 2.324], [12.179, 2.845, 0.627], [3.973, 1.097, 7.072], [9.841, 12.073, 5.103], [13.613, 12.766, 6.207], [0.646, 2.821, 7.299], [4.858, 4.789, 13.379], [0.228, 4.028, 9.863], [10.18, 0.091, 9.054], [7.23, 8.426, 9.544], [8.878, 11.485, 9.207], [2.381, 0.774, 1.181], [6.62, 5.052, 2.814]]}}, "run_times": ["a learned potential's quench at 0.5 K/ps in LAMMPS, 4 melts to a run, 4 runs (399 to 401 atoms): 4,709 to 5,211 s each on 4 vCPUs (AMD EPYC).", "a learned potential's quench of 6 small cells in LAMMPS (78 atoms): 169 s on 4 vCPUs (AMD EPYC).", "r²SCAN-D3 relaxation, 6 runs (78 to 82 atoms): 190 to 828 s each on 16 vCPUs (Intel Xeon).", "r²SCAN-D3 single point, 6 runs (78 to 82 atoms): 15 to 31 s each on 16 vCPUs (Intel Xeon).", "HSE06 single point, 6 runs (78 to 82 atoms): 45 to 78 s each on 16 vCPUs (Intel Xeon)."]}